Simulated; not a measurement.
{"formula": "C16H14BrNO4", "space_group": "P2_1", "property": "electric field gradients and quadrupole couplings", "method": {"name": "r²SCAN+rVV10", "program": "dft", "known_error": "In our tests on 74 crystals, 83 quadrupole couplings of various elements lay typically 10% from the measured ones, and within 25% four times in five, though small ones can be far off."}, "notes": ["The gradients are for atoms at rest. Vzz is the tensor's principal value of largest size. A coupling is the size of eQVzz/h, for the isotope's tabulated quadrupole moment Q (Stone, IAEA, INDC(NDS)-0833, 2021). A site's number counts its element's sites in the structure's order.", "Our tests had no ²H, and no ¹⁴N in a molecule. Where water or a CH₃, NH₃ or NH₄ group turns, a measured coupling is an average, and can be far smaller.", "The remaining notes are on the crystal's structure and ground state.", "In a crystal of molecules, the gap in r²SCAN+rVV10 was typically 35 to 45% narrower than by G₀W₀ in our tests."], "caution": "Some of these results are doubtful; see the notes after them.", "structure": {"cell": {"a": 11.5, "b": 5.468, "c": 11.622, "beta": 111.25}, "sites": [["C", "2a", 0.0204, 0.0011, 0.38], ["C", "2a", 0.0158, 0.8277, 0.2747], ["C", "2a", 0.1098, 0.9064, 0.2187], ["C", "2a", 0.1465, 0, 0.483], ["C", "2a", 0.1983, 0.6349, 0.3741], ["C", "2a", 0.2268, 0.7676, 0.4999], ["C", "2a", 0.2182, 0.7974, 0.278], ["C", "2a", 0.244, 0.7691, 0.8886], ["C", "2a", 0.2746, 0.5588, 0.9608], ["C", "2a", 0.2918, 0.8065, 0.796], ["C", "2a", 0.3518, 0.3837, 0.9386], ["C", "2a", 0.3691, 0.6313, 0.7733], ["C", "2a", 0.3981, 0.4195, 0.8447], ["C", "2a", 0.4179, 0.0103, 0.551], ["C", "2a", 0.43, 0.6747, 0.68], ["C", "2a", 0.4545, 0.3435, 0.2671], ["H", "2a", -0.0036, 0.1897, 0.3495], ["H", "2a", 0.0466, 0.4323, 0.5802], ["H", "2a", 0.0792, 0.3019, 0.7908], ["H", "2a", 0.1928, 0.6411, 0.5538], ["H", "2a", 0.1823, 0.9038, 0.9046], ["H", "2a", 0.2369, 0.531, 0.0329], ["H", "2a", 0.2459, 0.4588, 0.3883], ["H", "2a", 0.2686, 0.9717, 0.7405], ["H", "2a", 0.3071, 0.8271, 0.2691], ["H", "2a", 0.3753, 0.2173, 0.9929], ["H", "2a", 0.3676, 0.2497, 0.2563], ["H", "2a", 0.4573, 0.282, 0.8266], ["H", "2a", 0.4562, 0.4993, 0.651], ["H", "2a", 0.4496, 0.4253, 0.18], ["O", "2a", 0.0656, 0.5976, 0.3286], ["O", "2a", 0.1817, 0.1711, 0.5538], ["O", "2a", 0.3842, 0.149, 0.4636], ["O", "2a", 0.4715, 0.5376, 0.355], ["N", "2a", 0.3556, 0.8152, 0.5719], ["Br", "2a", 0.0758, 0.1564, 0.1004]], "relaxed_in": "r²SCAN+rVV10", "starting_structure": "a measured one from the Crystallography Open Database"}, "values": {"sites": {"C1": {"Vzz_1e21_V_per_m2": -0.99, "asymmetry": 0.92}, "C2": {"Vzz_1e21_V_per_m2": 3.41, "asymmetry": 0.39}, "C3": {"Vzz_1e21_V_per_m2": -3.14, "asymmetry": 0.83}, "C4": {"Vzz_1e21_V_per_m2": 5.26, "asymmetry": 0.13}, "C5": {"Vzz_1e21_V_per_m2": 3.63, "asymmetry": 0.58}, "C6": {"Vzz_1e21_V_per_m2": 2.64, "asymmetry": 0.41}, "C7": {"Vzz_1e21_V_per_m2": 2.3, "asymmetry": 0.51}, "C8": {"Vzz_1e21_V_per_m2": 3.13, "asymmetry": 0.1}, "C9": {"Vzz_1e21_V_per_m2": 2.94, "asymmetry": 0.13}, "C10": {"Vzz_1e21_V_per_m2": 3.0, "asymmetry": 0.09}, "C11": {"Vzz_1e21_V_per_m2": 3.01, "asymmetry": 0.11}, "C12": {"Vzz_1e21_V_per_m2": 2.64, "asymmetry": 0.47}, "C13": {"Vzz_1e21_V_per_m2": 2.78, "asymmetry": 0.21}, "C14": {"Vzz_1e21_V_per_m2": -2.53, "asymmetry": 0.65}, "C15": {"Vzz_1e21_V_per_m2": 2.81, "asymmetry": 0.42}, "C16": {"Vzz_1e21_V_per_m2": 4.42, "asymmetry": 0.37}, "H1": {"Vzz_1e21_V_per_m2": 2.65, "asymmetry": 0.03, "isotope": "2H", "quadrupole_coupling_size_MHz": 0.183, "highest_NQR_line_MHz": 0.139}, "H2": {"Vzz_1e21_V_per_m2": 2.55, "asymmetry": 0.01, "isotope": "2H", "quadrupole_coupling_size_MHz": 0.176, "highest_NQR_line_MHz": 0.133}, "H3": {"Vzz_1e21_V_per_m2": 2.69, "asymmetry": 0.05, "isotope": "2H", "quadrupole_coupling_size_MHz": 0.186, "highest_NQR_line_MHz": 0.141}, "H4": {"Vzz_1e21_V_per_m2": 2.59, "asymmetry": 0.08, "isotope": "2H", "quadrupole_coupling_size_MHz": 0.179, "highest_NQR_line_MHz": 0.138}, "H5": {"Vzz_1e21_V_per_m2": 2.87, "asymmetry": 0.06, "isotope": "2H", "quadrupole_coupling_size_MHz": 0.198, "highest_NQR_line_MHz": 0.152}, "H6": {"Vzz_1e21_V_per_m2": 2.86, "asymmetry": 0.05, "isotope": "2H", "quadrupole_coupling_size_MHz": 0.197, "highest_NQR_line_MHz": 0.151}, "H7": {"Vzz_1e21_V_per_m2": 2.58, "asymmetry": 0.04, "isotope": "2H", "quadrupole_coupling_size_MHz": 0.178, "highest_NQR_line_MHz": 0.136}, "H8": {"Vzz_1e21_V_per_m2": 2.74, "asymmetry": 0.06, "isotope": "2H", "quadrupole_coupling_size_MHz": 0.189, "highest_NQR_line_MHz": 0.145}, "H9": {"Vzz_1e21_V_per_m2": 2.99, "asymmetry": 0.04, "isotope": "2H", "quadrupole_coupling_size_MHz": 0.207, "highest_NQR_line_MHz": 0.157}, "H10": {"Vzz_1e21_V_per_m2": 2.87, "asymmetry": 0.06, "isotope": "2H", "quadrupole_coupling_size_MHz": 0.198, "highest_NQR_line_MHz": 0.151}, "H11": {"Vzz_1e21_V_per_m2": 2.71, "asymmetry": 0.08, "isotope": "2H", "quadrupole_coupling_size_MHz": 0.187, "highest_NQR_line_MHz": 0.144}, "H12": {"Vzz_1e21_V_per_m2": 2.89, "asymmetry": 0.07, "isotope": "2H", "quadrupole_coupling_size_MHz": 0.2, "highest_NQR_line_MHz": 0.153}, "H13": {"Vzz_1e21_V_per_m2": 2.58, "asymmetry": 0.05, "isotope": "2H", "quadrupole_coupling_size_MHz": 0.179, "highest_NQR_line_MHz": 0.136}, "H14": {"Vzz_1e21_V_per_m2": 2.68, "asymmetry": 0.07, "isotope": "2H", "quadrupole_coupling_size_MHz": 0.185, "highest_NQR_line_MHz": 0.142}, "O1": {"Vzz_1e21_V_per_m2": -19.6, "asymmetry": 0.79, "isotope": "17O", "quadrupole_coupling_size_MHz": 12.1, "highest_NQR_line_MHz": 3.32}, "O2": {"Vzz_1e21_V_per_m2": -17.3, "asymmetry": 0.29, "isotope": "17O", "quadrupole_coupling_size_MHz": 10.7, "highest_NQR_line_MHz": 3.17}, "O3": {"Vzz_1e21_V_per_m2": -12.2, "asymmetry": 0.57, "isotope": "17O", "quadrupole_coupling_size_MHz": 7.58, "highest_NQR_line_MHz": 2.16}, "O4": {"Vzz_1e21_V_per_m2": 16.1, "asymmetry": 0.79, "isotope": "17O", "quadrupole_coupling_size_MHz": 9.94, "highest_NQR_line_MHz": 2.72}, "N": {"Vzz_1e21_V_per_m2": -10.7, "asymmetry": 0.07, "isotope": "14N", "quadrupole_coupling_size_MHz": 5.3, "highest_NQR_line_MHz": 4.07}, "Br": {"Vzz_1e21_V_per_m2": 74.3, "asymmetry": 0.09, "Vzz_axis": "towards a neighbouring C", "isotope": "79Br", "quadrupole_coupling_size_MHz": 555, "highest_NQR_line_MHz": 278}}}, "ground_state": {"method": "r²SCAN+rVV10", "program": "dft", "energy_above_hull_meV_per_atom": 285, "magnetic_order": "none"}, "notes_on_the_results": {"notes": ["Among the atoms of Br, Vzz lies along 2 different directions.", "By Löwdin's projections, Br's p orbital along the axis of Vzz holds 1.20 electrons, and the two across it 1.93 each on average. These counts move charge from anions to cations, so they compare only between sites with like neighbours, and to about 0.03 electron. In our tests such counts followed large changes of a gradient, but not always those of about 10%.", "Where the asymmetry is near 1, Vzz's sign and axis say little."]}, "run_times": {"this_property": ["r²SCAN+rVV10 single point with electric field gradients (72 atoms, 72 k-points): 62 s on 16 vCPUs (Intel Xeon).", "r²SCAN+rVV10 single point (72 atoms, 72 k-points): 99 s on 16 vCPUs (Intel Xeon).", "Together these used 43 vCPU-minutes."]}}